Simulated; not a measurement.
{"formula": "YMgZn2Ga2", "space_group": "P-3m1", "property": "orbital make-up of the electronic states", "method": {"name": "r²SCAN, with Löwdin's projections of the states", "program": "our DFT code", "known_error": "In our tests on 61 crystals, our DFT code and VASP agreed within 0.05 eV on a centre and 1 point on a share nine times in ten, but another choice of orbitals often changes a share by 10 to 60% of itself, and typically moves a centre by 0.1 eV, or by 0.3 for an early metal's d and 0.7 for a metal's p."}, "notes": ["Our DFT code projects the states on free atoms' orbitals, made orthogonal by Löwdin's method, and our own script averages over energy, so counts and shares are approximate.", "A shell's centre is the mean energy of the middle 80% of its filled states, over all its element's atoms, and its marks are the means around their 10% and 90% points. Its count includes its share of the bonds, so a formally empty shell has one too.", "In our tests against measurement (in arXiv:1505.05245 and arXiv:2007.11150), r²SCAN put the d states of Zn and Cd 1.6 to 3.2 eV too high.", "Energies are from the Fermi level, and states are counted down to −17 eV. A shell may have gaps between its marks, so its centre is a mean and needn't be a level. Weight in a distant band can pull a mark far out, and the centre too.", "Densities of states are of both spins, and are converged to about 5%, except beside narrow peaks and in dips. Those at the Fermi level are averaged over about 0.1 eV, so beside a steep edge they take in its tail.", "The rest of the states lies in shells that aren't named, such as most elements' outer s, or in no orbital, as between the atoms. Most metals' empty p shells aren't projected on, so their neighbours' counts and shares take in part of that weight.", "The d shell of Y is wide enough to take in part of the neighbours' states, so its weight in the filled states and at the Fermi level can be too high."], "structure": {"cell": {"a": 4.311, "c": 6.855}, "sites": [["Y", "1a", 0, 0, 0], ["Mg", "1b", 0, 0, 0.5], ["Zn", "2d", "1/3", "2/3", 0.2764], ["Ga", "2d", "1/3", "2/3", 0.7423]], "relaxed_in": "r²SCAN", "starting_structure": "a calculated one from the Alexandria database"}, "values": {"filled_shells": {"Y 4d": {"electrons_per_atom": 2.5, "centre_eV": -2.3, "lower_mark_eV": -6.7, "upper_mark_eV": -0.3}, "Zn 3d": {"electrons_per_atom": 9.9, "centre_eV": -7.65, "lower_mark_eV": -8.0, "upper_mark_eV": -7.4}, "Ga 4s": {"electrons_per_atom": 1.4, "centre_eV": -6.77, "lower_mark_eV": -8.9, "upper_mark_eV": -3.1}, "Ga 4p": {"electrons_per_atom": 3.2, "centre_eV": -2.61, "lower_mark_eV": -6.3, "upper_mark_eV": -0.6}}, "states_at_the_fermi_level_per_eV_per_atom": 0.27, "mean_states_per_eV_per_atom_in_ranges_from_the_fermi_level": {"−1.5 to 0 eV": 0.41, "−0.3 to 0 eV": 0.32, "0 to 0.3 eV": 0.26, "0 to 1.5 eV": 0.28}, "shares_at_the_fermi_level_percent": {"Ga 4p": 43, "Y 4d": 39, "Ga 4s": 2, "Zn 3d": 1, "the rest": 15}, "states_at_the_fermi_level_per_eV_per_atom_of_its_element": {"Y 4d": 0.63, "Zn 3d": 0.011, "Ga 4s": 0.013, "Ga 4p": 0.35}}, "ground_state": {"method": "r²SCAN", "program": "our DFT code", "energy_above_hull_meV_per_atom": 15, "magnetic_order": "none"}, "notes_on_the_results": {"notes": ["Within 1.5 eV of the Fermi level the density of states, per eV and atom and averaged over about 0.1 eV, is highest (0.48) at −1.20 eV. It stays above half of that from −2.98 to +0.23 eV, which reaches beyond those 1.5 eV. Within 1.5 eV of the Fermi level it is lowest (0.15) at +0.65 eV."]}, "run_times": {"this_property": ["Our DFT code, r²SCAN single point with density of states (6 atoms, 500 k-points, 3,240-point k-mesh for the density of states): 16 s on 16 vCPUs (AMD EPYC)."]}}